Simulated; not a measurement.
{"formula": "Sc2PtAu", "space_group": "Pmc2_1", "property": "Mössbauer parameters", "of": {"nucleus": "197Au"}, "method": {"name": "r²SCAN", "program": "dft", "known_error": "Those of linear gold(I) were 11 to 38% too small, and those of square-planar gold(III) up to 1.9 mm/s off, most of all where the measured one is near zero."}, "notes": ["Spin–orbit coupling is left out, which can move the gradients at and beside Pt and Au. In our tests it moved some heavy elements' by next to nothing, and Bi's in Bi₂Se₃ by over half.", "Where the asymmetry is near 1, the signs and Vzz's axis say little.", "The line was fitted to shifts from −1.47 to +2.45 mm/s, so one outside that range may be further off."], "structure": {"cell": {"a": 4.477, "b": 5.318, "c": 6.48}, "sites": [["Sc", "2a", 0, 0.1148, 0], ["Sc", "2b", 0.5, 0.4079, 0.3655], ["Pt", "2a", 0, 0.4068, 0.6402], ["Au", "2b", 0.5, 0.0844, 0.719]], "relaxed_in": "r²SCAN", "starting_structure": "a guess, made by putting other elements into another crystal's structure, and relaxing or resizing it with learned potentials"}, "values": {"sites": {"Au": {"isomer_shift_mm_per_s": null, "quadrupole_splitting_mm_per_s": -2.36, "Vzz_1e21_V_per_m2": -20.0, "asymmetry": 0.86, "Vzz_axis": "along a"}}}, "ground_state": {"method": "r²SCAN", "program": "dft", "energy_above_hull_meV_per_atom": 8, "magnetic_order": "none"}, "notes_on_the_results": {"notes": ["The parameters are for atoms at rest. Velocities are for the γ ray of 77.3 keV. The splitting has the sign of eQVzz, for the ground level's tabulated quadrupole moment Q of +547 mb (Stone, IAEA, INDC(NDS)-0833, 2021).", "At Au the isomer shift comes out as +6.61 mm/s.", "By Löwdin's projections in the DFT code, Au's d orbitals hold 9.58 electrons, and dxy + dx²−y² − (dxz + dyz)/2 − dz² is +0.02, with z along the axis of Vzz. These counts move charge from anions to cations, so they compare only between sites with like neighbours, and to about 0.03 electron. A positive imbalance makes Vzz more positive, but uneven p orbitals, which aren't counted, often outweigh it.", "The isomer shift is against a source in Pt, from the density at the nucleus by a straight line that is fitted to the measured shifts of 12 sites. It misses those by nearly a fifth of their range, so the shift isn't given as a value."]}, "run_times": {"this_property": ["r²SCAN single point with electric field gradients (8 atoms, 2,574 k-points): 4.8 min on 4 vCPUs (Intel Xeon).", "r²SCAN single point with electric field gradients on a coarser k-mesh as a check (8 atoms, 1,200 k-points): 2.2 min on 4 vCPUs (Intel Xeon).", "r²SCAN single point (8 atoms, 560 k-points): 40 s on 4 vCPUs (AMD EPYC).", "Together these used 31 vCPU-minutes."]}}